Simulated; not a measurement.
{"formula": "C6H6ClN5", "space_group": "P2_1", "property": "effective masses", "method": {"name": "r²SCAN+rVV10 without spin–orbit coupling or phonons, as the bare bands' conductivity masses, averaged over each edge's carriers at 300 K", "program": "The DFT code and BoltzTraP2 26.3.1"}, "notes": ["A carrier's mass is the harmonic mean over directions.", "The distance to the next band is the least at one k-point, among the states within 0.1 eV of the edge.", "A density-of-states mass gives the effective density of states at 300 K, and can lie under the conductivity mass where a band isn't parabolic.", "Values are capped at 50 mₑ. A heavier mass is only rough, and the interpolation's noise can make it far too light.", "Coordinates of k are in the reciprocal axes of the conventional cell.", "The remaining notes are on the crystal's structure and ground state.", "In a crystal of molecules, the gap in r²SCAN+rVV10 was typically 35 to 45% narrower than by G₀W₀ in our tests."], "caution": "Some of these results are doubtful; see the notes after them.", "values": {"electron_mass_mₑ": 6.4, "electron_masses_by_direction_mₑ": {"along a": 2.7, "along b": 12, "normal to the ab plane": "over 50"}, "electron_density_of_states_mass_mₑ": 6.2, "effective_density_of_conduction_states_at_300_K_per_cm3": 3.9e+20, "conduction_bottom_at": "zone-boundary point k = (0.5, 0, 0)", "distance_to_the_next_conduction_band_eV": 0.0, "hole_mass_mₑ": 27, "hole_masses_by_direction_mₑ": {"at 9° from [10−1]": 20, "along b": 21, "at 33° from the normal to the bc plane": "over 50"}, "hole_density_of_states_mass_mₑ": 19, "effective_density_of_valence_states_at_300_K_per_cm3": 2.1e+21, "valence_top_at": "Γ", "distance_to_the_next_valence_band_eV": 0.0}, "structure": {"cell": {"a": 4.749, "b": 7.603, "c": 10.567, "beta": 90.74}, "sites": [["C", "2a", -0.0027, 0, 0.1811], ["C", "2a", 0.0682, 0.1639, 0.136], ["C", "2a", 0.0895, 0.7596, 0.3365], ["C", "2a", 0.1462, 0.9326, 0.2852], ["C", "2a", 0.3587, 0.0333, 0.3421], ["C", "2a", 0.4183, 0.1968, 0.2939], ["H", "2a", 0.0374, 0.723, 0.9448], ["H", "2a", 0.1703, 0.4277, 0.8663], ["H", "2a", 0.2676, 0.1545, 0.773], ["H", "2a", 0.3288, 0.3793, 0.1553], ["H", "2a", 0.4219, 0.7831, 0.6664], ["H", "2a", 0.4755, 0.9845, 0.4233], ["N", "2a", 0.0908, 0.0013, 0.6337], ["N", "2a", 0.1147, 0.1489, 0.7005], ["N", "2a", 0.1232, 0.5226, 0.4429], ["N", "2a", 0.2394, 0.6814, 0.4273], ["N", "2a", 0.274, 0.2564, 0.1927], ["Cl", "2a", 0.4534, 0.615, 0.0886]], "relaxed_in": "r²SCAN+rVV10", "starting_structure": "a measured one from the Crystallography Open Database"}, "ground_state": {"method": "r²SCAN+rVV10", "program": "dft", "energy_above_hull_meV_per_atom": 275, "magnetic_order": "none"}, "notes_on_the_results": {"notes": ["Electrons, whose edge lies at the zone-boundary point k = (0.5, 0, 0): 2.66 mₑ along a, 11.8 along b and 96 normal to the ab plane, with a harmonic mean of 6.36. Their density-of-states mass, with all bands and valleys, is 6.18 mₑ. At the edge's own wavevector, the next band lies 0.10 eV higher. Among the states within 0.1 eV of the edge, that vertical distance falls to zero.", "Holes, whose edge lies at Γ: 20.5 mₑ at 9° from [10−1], 21.3 along b and 67 at 33° from the normal to the bc plane, with a harmonic mean of 27.1. Their density-of-states mass, with all bands and valleys, is 18.9 mₑ. At the edge's own wavevector, the next band lies 0.10 eV lower. Among the states within 0.1 eV of the edge, that vertical distance falls to zero.", "HSE06 puts the valence top near k = (0.5, 0.25, −0.5), so the holes' masses may differ from these."], "on_the_method": {"known_error": "We have no test on crystals of molecules or on bands as narrow as its electrons' and holes', whose masses depend strongly on the functional, and whose real carriers often hop as small polarons."}}, "run_times": {"this_property": ["r²SCAN+rVV10 single point with band energies, 4 runs (36 atoms, 30 k-points): from 16 s (bands at 48 k-points) to 47 s (bands at 320 k-points) on 16 vCPUs (AMD EPYC), summing to 2.0 min.", "BoltzTraP2, band interpolation and Boltzmann transport (36 atoms, 8 bands, 211 irreducible k-points): 3 s on 4 vCPUs (Intel Xeon).", "Together these used 33 vCPU-minutes."]}}